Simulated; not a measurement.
{"formula": "Hf8ON2", "space_group": "C2/m", "property": "orbital make-up of the electronic states", "method": {"name": "r²SCAN, with Löwdin's projections of the states", "program": "our DFT code", "known_error": "In our tests on 61 crystals, our DFT code and VASP agreed within 0.05 eV on a centre and 1 point on a share nine times in ten, but another choice of orbitals often changes a share by 10 to 60% of itself, and typically moves a centre by 0.1 eV, or by 0.3 for an early metal's d and 0.7 for a metal's p."}, "notes": ["Our DFT code projects the states on free atoms' orbitals, made orthogonal by Löwdin's method, and our own script averages over energy, so counts and shares are approximate.", "A shell's centre is the mean energy of the middle 80% of its filled states, over all its element's atoms, and its marks are the means around their 10% and 90% points. Its count includes its share of the bonds, so a formally empty shell has one too.", "What a shell has below the lowest energy that is counted, as in the 2s bands of N, O and F, is left out, so its count can be short.", "Energies are from the Fermi level, and states are counted down to −12 eV. A shell may have gaps between its marks, so its centre is a mean and needn't be a level. Weight in a distant band can pull a mark far out, and the centre too.", "Densities of states are of both spins, and are converged to about 5%, except beside narrow peaks and in dips. Those at the Fermi level are averaged over about 0.1 eV, so beside a steep edge they take in its tail.", "The rest of the states lies in shells that aren't named, such as most elements' outer s, or in no orbital, as between the atoms. Most metals' empty p shells aren't projected on, so their neighbours' counts and shares take in part of that weight.", "These states are calculated without spin–orbit coupling, which would split Hf 5d."], "values": {"filled_shells": {"Hf 5d": {"electrons_per_atom": 2.8, "centre_eV": -2.07, "lower_mark_eV": -6.0, "upper_mark_eV": -0.5}, "O 2p": {"electrons_per_atom": 4.8, "centre_eV": -7.66, "lower_mark_eV": -8.0, "upper_mark_eV": -5.2}, "N 2p": {"electrons_per_atom": 4.1, "centre_eV": -5.23, "lower_mark_eV": -6.4, "upper_mark_eV": -3.2}}, "states_at_the_fermi_level_per_eV_per_atom": 0.43, "mean_states_per_eV_per_atom_in_ranges_from_the_fermi_level": {"−1.5 to 0 eV": 0.71, "−0.3 to 0 eV": 0.45, "0 to 0.3 eV": 0.48, "0 to 1.5 eV": 0.49}, "shares_at_the_fermi_level_percent": {"Hf 5d": 90, "N 2p": 2, "O 2p": 1, "the rest": 8}, "states_at_the_fermi_level_per_eV_per_atom_of_its_element": {"Hf 5d": 0.53, "O 2p": 0.031, "N 2p": 0.043}}, "structure": {"cell": {"a": 10.079, "b": 7.569, "c": 4.828, "beta": 91.14}, "sites": [["Hf", "4i", 0.1735, 0, 0.7336], ["Hf", "4i", 0.3873, 0, 0.2465], ["Hf", "8j", 0.1065, 0.2142, 0.2397], ["O", "2a", 0, 0, 0], ["N", "4i", 0.3868, 0, 0.7403]], "relaxed_in": "r²SCAN", "starting_structure": "a calculated one from the Alexandria database"}, "ground_state": {"method": "r²SCAN", "program": "our DFT code", "energy_above_hull_meV_per_atom": 31, "magnetic_order": "none"}, "notes_on_the_results": {"notes": ["Within 1.5 eV of the Fermi level the density of states, per eV and atom and averaged over about 0.1 eV, is highest (1.01) at the lower end of that range. Within 1.5 eV of the Fermi level it is lowest (0.33) at −0.40 eV."]}, "run_times": {"this_property": ["Our DFT code, r²SCAN single point with density of states (11 atoms, 288 k-points, 1,694-point k-mesh for the density of states): 65 s on 16 vCPUs (AMD EPYC)."]}}